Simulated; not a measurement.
{"formula": "Ca2MgAs2", "space_group": "Cmc2_1", "property": "point defect", "of": {"defect": "Li on Ca's site", "site": ["Ca", "4a", 0, 0.0345, 0]}, "method": {"name": "r²SCAN+rVV10 supercell at one k-point, searched from several starting structures in PBEsol, corrected for its size, and set against HSE06's band edges", "program": "VASP 6.6.1, with our DFT code for the band edges and the permittivity, and pydefect 0.10.1 for the correction", "known_error": "Twenty-four acceptors' levels were 0.26 eV from measured ones on average, and mostly too deep; formation energies were 0.5 eV off for Schottky and Frenkel pairs, nearly all in halides, and a like calculation of neutral oxygen vacancies was 0.8 eV off."}, "notes": ["Charges from +1 to −1 were calculated, in a supercell of 50 atoms whose images lie 11.0 Å apart. There, at one mean-value k-point, away from Γ, VASP relaxed eleven defect structures with PBEsol, and then, with r²SCAN+rVV10, the best at each charge that the defect held. A relaxation stops, often at its first step in the second functional, once it is predicted to gain under 4 meV more in the first or 8 meV in the second, and that gain is counted. One that runs out of steps may have up to 50 meV left. The size correction (after Kumagai and Oba) uses a static permittivity of 14.3 to 15.1 by axis. Of two sites it is on the one that is lowest at a charge of −1, by 0.32 eV in PBEsol. Its other charges were started only there, and on another site its levels may differ.", "Only the nearest neighbours are listed, so longer bonds may be left out.", "The remaining notes are on the crystal's structure and ground state.", "The gap in r²SCAN+rVV10 is typically 20 to 30% too narrow, by our tests."], "values": {"host_band_gap_eV": 1.9, "stable_charges": [0, -1], "transition_levels": [{"charges": "0/-1", "above_valence_band_eV": 0.04, "below_conduction_band_eV": 1.86, "kind": "shallow acceptor"}], "formation_energy_with_fermi_level_at_valence_band_top_eV": {"+1": 2.48, "0": 1.68, "-1": 1.72}, "formation_energy_with_fermi_level_in_mid_gap_eV": 0.77, "growth_for_these_energies": {"favours_the_defect": "most", "chemical_potentials_from_elements_at_0_K_eV": {"Li": -1.04, "Ca": -1.66}, "in_equilibrium_with": ["solid CaMg₂As₂ from the Materials Project", "solid Ca₄As₃ from the Materials Project", "solid LiCaAs from the Materials Project"]}}, "structure": {"cell": {"a": 4.284, "b": 16.198, "c": 7.205}, "sites": [["Ca", "4a", 0, 0.0345, 0], ["Ca", "4a", 0, 0.2013, 0.3364], ["Mg", "4a", 0, 0.4022, 0.157], ["As", "4a", 0, 0.1767, 0.7513], ["As", "4a", 0, 0.4383, 0.7918]], "relaxed_in": "r²SCAN+rVV10", "starting_structure": "a calculated one, made by putting other elements into a structure from the Materials Project or the Crystallography Open Database and relaxing it with the learned potential PET-OMat"}, "ground_state": {"method": "r²SCAN+rVV10", "program": "our DFT code", "energy_above_hull_meV_per_atom": 0, "magnetic_order": "none"}, "notes_on_the_results": {"notes": ["Aligned by the mean electrostatic potential, HSE06's valence-band top lies 0.19 eV below r²SCAN+rVV10's, and its conduction-band bottom 0.12 eV above r²SCAN+rVV10's, whose gap is 1.59 eV with the supercell's settings. Unless it is said below, a deep level stays put while those edges move, so its depth changes by that edge's shift.", "The level (0/−1) is shallow: no deeper state of its hole was found by a search that began in PBEsol, and a hydrogen-like model with a calculated band mass of 0.66 free-electron masses binds it by roughly 0.041 eV. No positive state was found to be stable in the gap (though the crossing (+1/−1) lies only 0.38 eV inside the valence band).", "At a charge of −1, it has 5 As at 2.71 to 3.11 Å and 4 Mg at 3.21 Å, where Ca had 5 As at 2.92 to 3.04 Å and 4 Mg at 3.23 to 3.43 Å.", "At a charge of +1 it or the atoms near it can rearrange, but the best such structure that was found misses being stable by 0.80 eV where it comes nearest: it has 4 As at 2.47 to 2.77 Å and 3 Mg at 2.73 to 3.18 Å, where Ca had 5 As at 2.92 to 3.04 Å and 4 Mg at 3.23 to 3.43 Å (of which 1 Mg is now 4.44 Å away and 1 As is now 3.58 Å away), and lies 0.6 Å off the site, and 2 As atoms have moved 0.8 to 1.0 Å towards the defect's site, and two As have formed a bond of 2.74 Å.", "With the Fermi level less than 0.18 eV below the conduction-band bottom its energy is below zero, so it would form until it had pushed the Fermi level back."]}, "run_times": {"this_property": ["Our DFT code, r²SCAN single point, 2 runs (10 atoms): 10 s (48 k-points) and 23 s (162 k-points) on 4 vCPUs (AMD EPYC).", "Our DFT code, r²SCAN single point with band energies, 4 runs (10 atoms, 48 k-points): from 9 s (bands at 7 k-points) to 32 s (bands at 67 k-points) on 4 vCPUs (AMD EPYC), summing to 66 s.", "Our DFT code, HSE06 single point with band energies (10 atoms, 48 k-points, bands at 2 k-points): 75 s on 16 vCPUs (AMD EPYC).", "Our DFT code, r²SCAN single point with band energies (10 atoms, 80 k-points, bands at 4 k-points): 14 s on 4 vCPUs (AMD EPYC).", "Our DFT code, r²SCAN DFPT Γ-point phonons, permittivity and Born charges with their ground state (10 atoms, 60 k-points, further k-points of its own for the field's response): 41 s on 16 vCPUs (AMD EPYC).", "pydefect, finite-size charge corrections, 10 runs: 2 to 3 s each on 4 vCPUs, summing to 21 s.", "Its runs, timed or not, include those on the perfect crystal, and any on an element, but not those behind its hull of competing phases."]}}